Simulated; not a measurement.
{"material": "amorphous SiO₂/largely crystalline HfO₂ with an oxide layer of 75% B and 25% Lu", "family": "dipole layers between amorphous silica and largely crystalline hafnia", "design": {"dopant": "Lu", "codopant": "B", "share": 75}, "added_cations_1e14_per_cm2": {"B": 5.44, "Lu": 1.81}, "method": "Learned potentials made this structure. NEP89 quenched the two films, and PET-MAD relaxed them, and then, with every mass set to 25 u, melted the middle of the stack at 5000 K, held it at 3200 K for 4.5 ps, cooled it to 1400 K in 9 ps and then to 100 K, and relaxed it. r²SCAN at 500 eV (PAW, Γ point, dipole correction) then relaxed it for up to 12 steps, towards 0.12 eV/Å. Atoms tagged 0 stayed where the potentials put them, and those tagged 2 moved as one body. The undoped stacks' and crystalline oxides' values were calculated beforehand in the DFT code, with the same PAW files. A threshold shift is the vacuum step of a blank, which is the same stack with a layer of HfO₂, less this stack's.", "check_against_measurements": "This method missed its check: for six elements, differences between mean shifts were 0.32 V off, where 0.25 was allowed and predicting no change gives 0.44. That supports a large change's direction, and not its size. The other quantities are unchecked. No measured shift was compared for B. No measured shift was compared for Lu.", "limits": "There is no silicon channel, gate metal or fixed charge, and the layer was put at the interface by hand. The potentials have no explicit long-range electrostatics. PET-MAD's energies favour large dipoles more than r²SCAN's do, so it probably exaggerates differences between layers. The slab's free faces can set its gap. The melt's height is fixed by an assumed volume for each oxide, which the added thickness mostly repeats.", "note": "This is one small glass. Its step scatters from glass to glass by 0.6 to 1.2 V, depending on the layer, so only the mean of many is a prediction. A state's shares are as the DFT code divides it among the atoms, and another division would give other shares.", "zero_of_the_shifts": "The blank only adds HfO₂ to HfO₂, which should shift nothing, yet its vacuum step lies 0.26 ± 0.05 V from that of the stack with no layer, for an unknown cause. So the zero of these shifts is unsure by about that much, and those from the blank were mostly more negative than the measured ones. This layer's mean shift is negative from the blank and positive from the stack with no layer, so the calculation doesn't show which way it moves a threshold.", "threshold_shift_of_all_cells_V": {"mean": -0.133, "standard_error": 0.079, "cells": 128, "mean_from_the_stack_with_no_layer": 0.132}, "r2SCAN": {"vacuum_step_hafnia_less_silica_eV": -2.049, "slab_gap_eV": 3.811, "highest_filled_state_shares": {"O": 0.9, "Si": 0.03, "Hf": 0.0, "Lu": 0.07, "B": 0.0}, "lowest_empty_state_shares": {"O": 0.43, "Si": 0.01, "Hf": 0.56, "Lu": 0.0, "B": 0.0}, "threshold_shift_V": 0.432, "largest_force_left_eV_per_angstrom": 0.098, "dopants": {"B": {"effective_coordination_number": 3.09, "oxygen_bond_angstrom": 1.385, "share_of_its_oxygens_on_Si": 0.5, "share_of_its_oxygens_on_Hf": 0.5}, "Lu": {"effective_coordination_number": 3.84, "oxygen_bond_angstrom": 2.095, "share_of_its_oxygens_on_Si": 0.62, "share_of_its_oxygens_on_Hf": 0.38}}, "Si_O_Si_bridges": 40, "oxygens_on_one_Si": 16, "O_O_bonds": 0}, "structure_from_the_learned_potentials": {"cell_angstrom": [10.5, 10.5, 29.0], "elements": "O O O O Si O Si O O O O O Si O O Si Si Si O Si Si O O O Si O Si O O Si O O O Si O O O O O Si Si O O Si O O O O O Si Si O O O O O O Si Si O Si O O O Si Si O O Si O O Si O O Hf Hf O O O O O O O O O Hf Hf O Hf O Hf Hf Hf Hf O O Hf O Hf O O O O O O O O Hf Hf O Hf Hf Hf O O O Hf O O O O O O Hf O Hf O O O O O O Hf Hf O O O Hf O O O O Hf Hf Lu O Lu O O B O B O O O O O B O O B B B O", "tags": "10110000110111101011100100001110110111110001000101110100000011100101001011211212112221121211122221221211121222221122222121121111121221211112221211111111111111111111", "positions_angstrom": [[3.699, 7.31, 10.964], [8.443, 6.073, 7.941], [5.139, 5.821, 15.557], [2.151, 8.841, 12.441], [9.724, 2.888, 8.423], [2.887, 0.908, 8.127], [4.263, 3.494, 7.095], [10.034, 6.24, 5.932], [0.684, 8.804, 10.341], [2.4, 4.076, 12.333], [4.219, 4.968, 6.428], [9.117, 6.459, 10.45], [3.688, 1.757, 9.328], [5.059, 5.362, 10.076], [1.109, 6.521, 11.917], [7.697, 0.242, 5.952], [2.358, 2.437, 12.193], [8.454, 5.959, 6.308], [6.283, 0.888, 11.982], [1.443, 5.025, 11.397], [6.323, 5.009, 10.993], [3.634, 6.554, 8.29], [2.22, 6.694, 6.126], [0.879, 1.796, 11.996], [1.938, 1.7, 7.041], [7.77, 4.581, 5.718], [6.352, 8.117, 6.212], [4.83, 7.526, 6.068], [7.501, 4.498, 9.945], [5.662, 0.11, 10.756], [6.322, 2.332, 14.995], [3.028, 2.708, 6.339], [8.921, 8.837, 9.055], [8.768, 5.348, 9.324], [8.655, 2.882, 7.235], [9.561, 2.075, 9.863], [4.409, 9.743, 11.324], [5.906, 4.085, 12.226], [3.103, 1.964, 10.828], [10.057, 2.572, 11.382], [7.491, 9.409, 8.596], [9.236, 10.458, 5.509], [0.541, 7.594, 8.026], [0.831, 8.123, 11.831], [6.641, 9.567, 5.48], [3.904, 3.24, 8.687], [10.012, 4.357, 9.057], [6.752, 9.694, 9.991], [6.643, 8.289, 7.795], [3.67, 6.136, 9.841], [6.878, 1.546, 16.291], [4.469, 8.172, 13.45], [7.672, 0.173, 7.587], [10.038, 8.388, 12.757], [0.144, 10.117, 7.794], [0.609, 8.67, 5.625], [5.844, 3.1, 6.924], [0.024, 8.908, 8.874], [0.727, 7.261, 6.426], [7.322, 1.73, 5.4], [9.033, 5.878, 14.173], [0.127, 4.108, 11.313], [2.318, 5.265, 10.05], [1.306, 0.767, 5.869], [0.179, 10.134, 6.163], [3.69, 8.517, 12.042], [0.671, 2.4, 7.842], [7.707, 5.156, 14.839], [3.73, 6.478, 6.692], [7.495, 7.1, 5.666], [5.096, 1.028, 9.538], [7.357, 3.101, 6.307], [7.984, 7.323, 19.248], [2.364, 4.088, 18.197], [7.381, 7.107, 23.172], [0.863, 3.562, 19.435], [9.872, 6.381, 17.059], [8.528, 1.858, 23.599], [4.744, 3.726, 17.654], [8.855, 3.609, 21.787], [7.747, 0.019, 19.099], [10.106, 8.97, 19.942], [3.278, 5.354, 23.597], [0.881, 3.605, 21.594], [0.842, 8.857, 23.552], [0.888, 0.005, 19.473], [8.827, 1.915, 18.264], [8.53, 8.856, 23.6], [5.919, 3.618, 19.323], [6.129, 3.61, 21.587], [3.677, 8.841, 17.605], [3.389, 2.179, 17.848], [8.826, 9.023, 18.426], [7.381, 3.608, 23.173], [3.284, 8.861, 23.596], [6.088, 8.859, 23.541], [4.72, 8.86, 22.066], [8.483, 1.734, 16.294], [9.972, 8.858, 22.078], [3.283, 1.858, 23.596], [6.886, 5.82, 17.715], [3.6, 3.608, 21.779], [8.887, 2.401, 12.435], [3.557, 8.769, 15.627], [4.172, 6.876, 17.954], [3.604, 7.108, 21.787], [10.016, 3.59, 17.915], [4.72, 1.86, 22.066], [7.384, 0.106, 23.173], [0.839, 1.859, 23.554], [9.972, 1.859, 22.079], [2.134, 3.606, 23.176], [5.761, 0.12, 19.325], [10.049, 0.164, 17.945], [8.853, 7.111, 21.781], [6.084, 5.359, 23.544], [2.134, 7.108, 23.177], [6.13, 7.106, 21.585], [0.883, 7.111, 21.593], [7.864, 3.682, 19.136], [3.604, 0.11, 21.78], [2.014, 1.748, 19.213], [2.737, 1.874, 16.023], [2.138, 0.107, 23.178], [2.049, 9.241, 18.553], [5.932, 7.112, 19.304], [6.456, 0.028, 16.008], [10.101, 1.879, 19.937], [4.922, 1.935, 19.897], [0.836, 5.362, 23.545], [5.177, 5.366, 19.936], [8.526, 5.36, 23.596], [4.717, 5.357, 22.068], [3.494, 5.273, 16.821], [6.088, 1.861, 23.54], [4.921, 8.841, 19.928], [10.214, 5.244, 19.928], [8.877, 5.394, 18.492], [7.824, 8.543, 16.639], [8.856, 0.108, 21.787], [0.882, 0.107, 21.597], [6.131, 0.107, 21.587], [6.922, 6.686, 15.908], [9.968, 5.361, 22.072], [5.56, 4.146, 14.233], [3.531, 3.868, 15.076], [7.641, 1.155, 13.41], [5.871, 8.373, 15.338], [8.393, 9.766, 13.779], [8.418, 6.215, 11.603], [6.557, 1.868, 17.882], [3.045, 2.578, 14.89], [9.109, 5.641, 12.621], [8.563, 7.45, 14.395], [3.011, 1.989, 13.635], [4.212, 0.322, 17.978], [10.432, 5.564, 14.905], [6.539, 9.209, 16.448], [7.055, 6.356, 11.657], [5.86, 8.938, 17.755], [8.999, 8.621, 13.636], [0.371, 6.006, 16.147], [4.559, 8.461, 14.77], [1.7, 6.051, 16.399]]}, "structure_after_r2SCAN": {"cell_angstrom": [10.5, 10.5, 29.0], "elements": "O O O O Si O Si O O O O O Si O O Si Si Si O Si Si O O O Si O Si O O Si O O O Si O O O O O Si Si O O Si O O O O O Si Si O O O O O O Si Si O Si O O O Si Si O O Si O O Si O O Hf Hf O O O O O O O O O Hf Hf O Hf O Hf Hf Hf Hf O O Hf O Hf O O O O O O O O Hf Hf O Hf Hf Hf O O O Hf O O O O O O Hf O Hf O O O O O O Hf Hf O O O Hf O O O O Hf Hf Lu O Lu O O B O B O O O O O B O O B B B O", "tags": "10110000110111101011100100001110110111110001000101110100000011100101001011211212112221121211122221221211121222221122222121121111121221211112221211111111111111111111", "positions_angstrom": [[3.668, 7.22, 10.975], [8.443, 6.073, 7.941], [5.115, 5.976, 15.395], [2.151, 8.802, 12.428], [9.724, 2.888, 8.423], [2.887, 0.908, 8.127], [4.263, 3.494, 7.095], [10.034, 6.24, 5.932], [0.701, 8.803, 10.33], [2.387, 4.083, 12.282], [4.219, 4.968, 6.428], [9.072, 6.464, 10.43], [3.694, 1.756, 9.312], [5.02, 5.297, 10.024], [1.068, 6.499, 11.881], [7.697, 0.242, 5.952], [2.348, 2.443, 12.152], [8.454, 5.959, 6.308], [6.161, 0.781, 12.028], [1.404, 5.01, 11.354], [6.299, 4.963, 10.912], [3.634, 6.554, 8.29], [2.22, 6.694, 6.126], [0.87, 1.795, 11.977], [1.938, 1.7, 7.041], [7.77, 4.581, 5.718], [6.352, 8.117, 6.212], [4.83, 7.526, 6.068], [7.498, 4.472, 9.897], [5.62, 0.081, 10.714], [6.222, 2.455, 14.905], [3.028, 2.708, 6.339], [8.922, 8.84, 9.065], [8.764, 5.34, 9.306], [8.655, 2.882, 7.235], [9.557, 2.06, 9.85], [4.321, 9.694, 11.134], [5.918, 4.008, 12.132], [3.1, 1.947, 10.811], [10.04, 2.551, 11.364], [7.491, 9.409, 8.596], [9.236, 10.458, 5.509], [0.541, 7.594, 8.026], [0.83, 8.103, 11.801], [6.641, 9.567, 5.48], [3.904, 3.24, 8.687], [10.012, 4.357, 9.057], [6.756, 9.694, 9.994], [6.643, 8.289, 7.795], [3.635, 6.083, 9.815], [6.86, 1.694, 16.16], [4.519, 8.23, 13.333], [7.672, 0.173, 7.587], [10.041, 8.373, 12.722], [0.144, 10.117, 7.794], [0.609, 8.67, 5.625], [5.844, 3.1, 6.924], [0.024, 8.908, 8.874], [0.727, 7.261, 6.426], [7.322, 1.73, 5.4], [9.003, 5.85, 14.109], [0.085, 4.094, 11.322], [2.265, 5.235, 9.998], [1.306, 0.767, 5.869], [0.179, 10.134, 6.163], [3.669, 8.498, 11.955], [0.671, 2.4, 7.842], [7.687, 5.173, 14.829], [3.73, 6.478, 6.692], [7.495, 7.1, 5.666], [5.12, 1.06, 9.524], [7.357, 3.101, 6.307], [7.994, 7.498, 19.084], [2.373, 4.27, 18.066], [7.384, 7.296, 23.0], [0.861, 3.744, 19.27], [9.902, 6.513, 16.908], [8.532, 2.047, 23.428], [4.749, 3.907, 17.514], [8.858, 3.798, 21.615], [7.76, 0.164, 18.931], [10.112, 9.16, 19.778], [3.282, 5.543, 23.425], [0.884, 3.794, 21.422], [0.845, 9.046, 23.38], [0.886, 0.193, 19.297], [8.855, 2.097, 18.069], [8.534, 9.045, 23.428], [5.936, 3.818, 19.159], [6.133, 3.799, 21.415], [3.682, 9.025, 17.442], [3.411, 2.351, 17.755], [8.85, 9.19, 18.245], [7.385, 3.797, 23.001], [3.288, 9.05, 23.424], [6.092, 9.048, 23.369], [4.724, 9.049, 21.894], [8.46, 1.929, 16.105], [9.976, 9.047, 21.906], [3.287, 2.047, 23.424], [6.866, 5.97, 17.592], [3.604, 3.797, 21.607], [8.855, 2.353, 12.399], [3.579, 8.938, 15.47], [4.178, 7.061, 17.798], [3.608, 7.297, 21.615], [10.038, 3.757, 17.734], [4.724, 2.049, 21.894], [7.387, 0.295, 23.001], [0.843, 2.048, 23.382], [9.975, 2.048, 21.907], [2.137, 3.795, 23.005], [5.781, 0.297, 19.166], [10.053, 0.348, 17.766], [8.857, 7.3, 21.61], [6.087, 5.548, 23.372], [2.137, 7.297, 23.005], [6.134, 7.295, 21.413], [0.886, 7.3, 21.421], [7.879, 3.844, 18.962], [3.607, 0.299, 21.608], [2.017, 1.933, 19.099], [2.69, 1.994, 15.978], [2.142, 0.296, 23.006], [2.042, 9.438, 18.372], [5.934, 7.299, 19.14], [6.529, 0.161, 15.844], [10.092, 2.063, 19.766], [4.926, 2.13, 19.725], [0.84, 5.551, 23.373], [5.182, 5.553, 19.779], [8.53, 5.549, 23.424], [4.721, 5.546, 21.896], [3.496, 5.442, 16.672], [6.091, 2.05, 23.368], [4.915, 9.026, 19.76], [10.201, 5.419, 19.766], [8.873, 5.57, 18.333], [7.833, 8.65, 16.498], [8.86, 0.297, 21.615], [0.886, 0.296, 21.425], [6.135, 0.296, 21.415], [6.908, 6.799, 15.77], [9.971, 5.55, 21.9], [5.506, 4.25, 14.109], [3.492, 3.97, 14.995], [7.58, 1.137, 13.393], [5.889, 8.51, 15.206], [8.412, 9.767, 13.746], [8.346, 6.199, 11.552], [6.562, 2.011, 17.747], [3.015, 2.67, 14.832], [9.008, 5.586, 12.567], [8.546, 7.436, 14.311], [3.0, 2.037, 13.605], [4.225, 0.49, 17.836], [10.422, 5.556, 14.808], [6.564, 9.334, 16.293], [6.981, 6.331, 11.586], [5.871, 9.114, 17.599], [9.006, 8.62, 13.578], [0.386, 6.097, 15.998], [4.583, 8.583, 14.635], [1.714, 6.213, 16.22]]}, "run_times": ["melt and quench of 2 cells with the learned potential PET-MAD, 64 runs (164 atoms): 1,990 to 3,538 s each on 4 vCPUs (AMD EPYC, Intel Xeon).", "r²SCAN relaxation, 128 runs (164 atoms): 103 to 1,039 s each on 16 vCPUs (AMD EPYC, Intel Xeon).", "HSE06 single point, 4 runs (164 atoms): 439 to 869 s each on 16 vCPUs (AMD EPYC, Intel Xeon)."]}